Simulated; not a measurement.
{"formula": "CaZn2Ga", "space_group": "Amm2", "property": "optical response and colour of a metal", "method": {"name": "r²SCAN", "program": "dft", "known_error": "In our tests on 21 metals, its reflectance near 633 nm missed the measured one by 4 percentage points in the median, but by 19 to 28 in copper, TiN and AuAl₂, and in an earlier test by 38 in VN."}, "notes": ["The spectrum is that of independent particles, without local fields or spin–orbit coupling. The free electrons' damping isn't calculated, but taken as 0.1 eV. The transitions between bands are smeared by 0.1 eV, and their lifetimes, which would smooth peaks and dips, are left out.", "A reflectance is a flat surface's at normal incidence, and the colour is that of its mirror reflection in daylight. They and ε are means over polarisations. The film is free-standing and has that mean ε, and the sunlight is AM1.5G. The sphere is far smaller than the wavelength, and a value for a range is a mean over photon energy. The dip is the lowest clear local minimum from 390 to 750 nm, and its place is only rough.", "The lowest plasmon is taken as the first energy at which ε₁ rises through zero with an ε₂ under 2, or under 5 if that zero is sharp. The strongest peak of energy loss can lie far higher. Over 8 eV ε₁ often grazes zero, so the plasmon can be many eV wide, and another zero could have counted. Its energy hasn't been tested against measurement."], "structure": {"cell": {"a": 6.746, "b": 4.361, "c": 10.272}, "sites": [["Ca", "2a", 0, 0, 0], ["Ca", "2b", 0.5, 0, 0.1698], ["Zn", "2a", 0, 0, 0.2942], ["Zn", "2b", 0.5, 0, 0.8743], ["Zn", "4c", 0.1874, 0, 0.7139], ["Ga", "4c", 0.3076, 0, 0.4621]], "relaxed_in": "r²SCAN", "starting_structure": "a calculated one from the Alexandria database"}, "values": {"unscreened_plasma_energy_of_free_electrons_eV": 4.34, "least_unscreened_plasma_energy_over_polarisations_eV": 3.73, "polarisation_of_plasmon_and_onset": "along b", "lowest_plasmon_eV": 12.49, "interband_onset_eV": null, "reflectance_percent": {"450 nm": 62, "550 nm": 60, "633 nm": 65, "650 nm": 66}, "permittivity_at_633_nm": {"ε1": -9.2, "ε2": 23}, "dip_in_reflectance": {"wavelength_nm": 570, "reflectance_percent": 60}, "interband_ε2": {"0.5 eV": 49, "0.75 eV": 41, "1 eV": 35, "1.25 eV": 32, "1.5 eV": 33, "2 eV": 22, "3 eV": 15, "5 eV": 4.2}, "plasmonic_quality_−ε1/ε2_at_633_nm": 0.4, "colour_CIELAB": {"L*": 82, "a*": 2, "b*": -1, "C*": 2}, "sunlight_absorbed_by_an_opaque_piece_percent": 36, "daylight_through_a_10_nm_film_percent": 19, "width_of_hyperbolic_range_eV": 0.0, "absorption_of_a_small_sphere_in_water_um2_per_um3": {"400 to 700 nm": 13, "700 to 1350 nm": 4.3}, "mean_interband_ε2_from_800_to_2500_nm": 37}, "ground_state": {"method": "r²SCAN", "program": "dft", "energy_above_hull_meV_per_atom": 44, "magnetic_order": "none"}, "notes_on_the_results": {"notes": ["The free electrons' plasma energy is 4.34 eV (3.7 along a, 5.2 along b and 4.0 along c). The plasmon is given for light polarised along b, where the crystal conducts best. That polarisation's ε₁ first rises through zero at 1.33 eV, but with an ε₂ of 16 that is too damped to count as a plasmon. The lowest zero that is sharp, or has little loss, is the plasmon at 12.49 eV.", "For light polarised along b, the ε₂ of the transitions between bands is already over 1 at 0.3 eV, the lowest energy that is looked at, so no onset is given. A clear window, in which it stays under 1 just above the plasmon, is looked for only where the plasmon lies under 5 eV.", "At 633 nm, by axis, ε is −12 + 21i along a, −2.3 + 23i along b and −13 + 26i along c. Depending on the polarisation, it reflects 68% along a, 58% along b and 68% along c, a contrast of 10 points.", "The absorption of a small sphere of it in water has no strong, clear peak between 0.5 and 5 eV, but rises to 128 μm² per μm³ by 5 eV. The sphere's plasmon needs ε₁ near −3.5 and a small ε₂.", "From 0.65 eV to 1.40 eV, ε₁ is negative for one polarisation and positive for another, and that is the widest of several such stretches. But to count as hyperbolic it has to be larger in size than ε₂ in both, and no such range is 0.05 eV wide. Within that stretch it comes nearest at 1.04 eV, where ε is −2.5 + 48i along a, −12 + 20i along b and 16 + 44i along c."]}, "run_times": {"this_property": ["r²SCAN single point with independent-particle optics (8 atoms, 480 k-points, 240-point k-mesh for the optics, 103 bands, k·p interpolation between the k-points): 67 s on 4 vCPUs (AMD EPYC)."]}}